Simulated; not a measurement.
{"formula": "Y6IrSe5", "space_group": "C2/m", "property": "optical response and colour of a metal", "method": {"name": "r²SCAN", "program": "dft", "known_error": "In our tests on 21 metals, its reflectance near 633 nm missed the measured one by 4 percentage points in the median, but by 19 to 28 in copper, TiN and AuAl₂, and in an earlier test by 38 in VN."}, "notes": ["The spectrum is that of independent particles, without local fields or spin–orbit coupling. The free electrons' damping isn't calculated, but taken as 0.1 eV. The transitions between bands are smeared by 0.1 eV, and their lifetimes, which would smooth peaks and dips, are left out.", "A reflectance is a flat surface's at normal incidence, and the colour is that of its mirror reflection in daylight. They and ε are means over polarisations. The film is free-standing and has that mean ε, and the sunlight is AM1.5G. The sphere is far smaller than the wavelength, and a value for a range is a mean over photon energy. The dip is the lowest clear local minimum from 390 to 750 nm, and its place is only rough.", "The lowest plasmon is taken as the first energy at which ε₁ rises through zero with an ε₂ under 2, or under 5 if that zero is sharp. The strongest peak of energy loss can lie far higher. Over 8 eV ε₁ often grazes zero, so the plasmon can be many eV wide, and another zero could have counted. Its energy hasn't been tested against measurement."], "structure": {"cell": {"a": 7.15, "b": 12.378, "c": 7.123, "beta": 109.76}, "sites": [["Y", "4i", 0.2321, 0, 0.7621], ["Y", "8j", 0.2316, 0.1555, 0.233], ["Ir", "2a", 0, 0, 0], ["Se", "2d", 0, 0.5, 0.5], ["Se", "4g", 0, 0.3346, 0], ["Se", "4h", 0, 0.1763, 0.5]], "relaxed_in": "r²SCAN", "starting_structure": "a calculated one from the Alexandria database"}, "values": {"unscreened_plasma_energy_of_free_electrons_eV": 2.02, "least_unscreened_plasma_energy_over_polarisations_eV": 1.61, "polarisation_of_plasmon_and_onset": "in the direction in which the crystal conducts best", "lowest_plasmon_eV": 16.14, "interband_onset_eV": null, "reflectance_percent": {"450 nm": 25, "550 nm": 24, "633 nm": 31, "650 nm": 33}, "permittivity_at_633_nm": {"ε1": 2.4, "ε2": 7.2}, "dip_in_reflectance": {"wavelength_nm": 510, "reflectance_percent": 22}, "interband_ε2": {"0.5 eV": 22, "0.75 eV": 18, "1 eV": 14, "1.25 eV": 10, "1.5 eV": 9.8, "2 eV": 6.7, "3 eV": 5.0, "5 eV": 8.6}, "colour_CIELAB": {"L*": 57, "a*": 9, "b*": 0, "C*": 9}, "sunlight_absorbed_by_an_opaque_piece_percent": 65, "daylight_through_a_10_nm_film_percent": 59, "width_of_hyperbolic_range_eV": 0.0, "absorption_of_a_small_sphere_in_water_um2_per_um3": {"400 to 700 nm": 14, "700 to 1350 nm": 9.8}, "mean_interband_ε2_from_800_to_2500_nm": 14}, "ground_state": {"method": "r²SCAN", "program": "dft", "energy_above_hull_meV_per_atom": 0, "magnetic_order": "none"}, "notes_on_the_results": {"notes": ["The free electrons' plasma energy is 2.02 eV (2.2 at 42° from a, 2.2 along b and 1.6 at 22° from c). The plasmon is given for light polarised in the direction in which the crystal conducts best. That polarisation's ε₁ first rises through zero at 0.96 eV, but with an ε₂ of 14 that is too damped to count as a plasmon. The lowest zero that is sharp, or has little loss, is the plasmon at 16.14 eV.", "Up to 8 eV, the mean ε₂ of the transitions between bands has a local peak of 9.1 at 6.0 eV. For light polarised in the direction in which the crystal conducts best, the ε₂ of the transitions between bands is already over 1 at 0.3 eV, the lowest energy that is looked at, so no onset is given. A clear window, in which it stays under 1 just above the plasmon, is looked for only where the plasmon lies under 5 eV.", "At 633 nm, by axis, ε is 1.1 + 8.6i at 14° from c, 2.9 + 7.0i at 34° from a and 3.3 + 6.0i along b. Depending on the polarisation, the reflectance runs from 27 to 38%, a contrast of 10 points by the unrounded values.", "Between 0.5 and 5 eV, a small sphere of it in water absorbs with its most prominent peak at 2.08 eV, where its cross-section for each volume is 18 μm² per μm³ and ε is 1.9 + 6.6i for the polarisation that absorbs most. By 5 eV that cross-section has risen further, to 34. The sphere's plasmon needs ε₁ near −3.5 and a small ε₂.", "From 0.36 eV to 1.37 eV, ε₁ is negative for one polarisation and positive for another, and that is the widest of several such stretches. But to count as hyperbolic it has to be larger in size than ε₂ in both, and no such range is 0.05 eV wide. Within that stretch it comes nearest at 0.49 eV, where ε is −9.7 + 24i along b and 8.4 + 21i at 22° from c."]}, "run_times": {"this_property": ["r²SCAN single point with independent-particle optics (12 atoms, 6×6×6 k-mesh, 200 bands, k·p interpolation between the k-points): 59 s on 16 vCPUs (AMD EPYC)."]}}